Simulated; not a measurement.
{"formula": "WMoSe4", "space_group": "P-3m1", "property": "infrared spectrum", "method": {"name": "r²SCAN+rVV10, from the harmonic vibrations at Γ and the Born charges, with the response to a field in r²SCAN", "program": "dft", "known_error": "In our tests of r²SCAN on 200 measured infrared and Raman lines of 41 crystals, half of the frequencies were within 1.6% and nine in ten within 7%, soft ones worst, but no intensity was compared with a measurement."}, "notes": ["By symmetry, the optical modes are 6A1g + 6Eg, seen in Raman spectra alone; and 5A2u + 5Eu, seen in infrared spectra alone.", "The lines are at their harmonic, transverse frequencies. Stability away from Γ wasn't calculated. Intensities are areas, averaged over directions and for a mole of the formula as it's written. A relative one has the largest as 100, and is null where symmetry forbids the line. Brackets give the direction of the field that is absorbed. Only the main shares of the kinetic energy are given. A line with no motion named may still stretch bonds.", "The values leave out spin–orbit coupling."], "caution": "Some of these results are doubtful; see the notes after them.", "values": {"infrared_active_lines": 10, "strongest_line_cm-1": 287, "its_intensity_km_per_mol": 85.6, "total_intensity_km_per_mol": 125, "highest_polar_longitudinal_frequency_cm-1": 355, "lines": [{"frequency_cm-1": 16, "symmetry": "Eg", "relative_intensity": null, "raman_active": true, "kinetic_energy": "Se 51%, W 37%"}, {"frequency_cm-1": 16, "symmetry": "Eu (⊥ c)", "relative_intensity": 0, "raman_active": false, "kinetic_energy": "Se 55%, W 23%, Mo 22%"}, {"frequency_cm-1": 24, "symmetry": "Eg", "relative_intensity": null, "raman_active": true, "kinetic_energy": "Se 57%, Mo 26%, W 17%"}, {"frequency_cm-1": 28, "symmetry": "A1g", "relative_intensity": null, "raman_active": true, "kinetic_energy": "Se 50%, W 38%"}, {"frequency_cm-1": 29, "symmetry": "A2u (∥ c)", "relative_intensity": 0, "raman_active": false, "kinetic_energy": "Se 55%, W 23%, Mo 22%"}, {"frequency_cm-1": 41, "symmetry": "A1g", "relative_intensity": null, "raman_active": true, "kinetic_energy": "Se 57%, Mo 27%, W 16%"}, {"frequency_cm-1": 169, "symmetry": "Eu (⊥ c)", "relative_intensity": 0, "raman_active": false, "kinetic_energy": "Se 100%"}, {"frequency_cm-1": 169, "symmetry": "Eg", "relative_intensity": null, "raman_active": true, "kinetic_energy": "Se 100%"}, {"frequency_cm-1": 175, "symmetry": "Eu (⊥ c)", "relative_intensity": 0, "raman_active": false, "kinetic_energy": "Se 100%", "motion": "stretches W–Se"}, {"frequency_cm-1": 176, "symmetry": "Eg", "relative_intensity": null, "raman_active": true, "kinetic_energy": "Se 100%", "motion": "stretches W–Se"}, {"frequency_cm-1": 244, "symmetry": "A2u (∥ c)", "relative_intensity": 0, "raman_active": false, "kinetic_energy": "Se 100%", "motion": "stretches Mo–Se"}, {"frequency_cm-1": 247, "symmetry": "A1g", "relative_intensity": null, "raman_active": true, "kinetic_energy": "Se 100%", "motion": "stretches Mo–Se"}, {"frequency_cm-1": 248, "symmetry": "Eg", "relative_intensity": null, "raman_active": true, "kinetic_energy": "Se 54%, W 46%", "motion": "stretches W–Se"}, {"frequency_cm-1": 248, "symmetry": "Eu (⊥ c)", "relative_intensity": 31, "raman_active": false, "kinetic_energy": "Se 54%, W 46%", "motion": "stretches W–Se"}, {"frequency_cm-1": 252, "symmetry": "A2u (∥ c)", "relative_intensity": 0, "raman_active": false, "kinetic_energy": "Se 100%", "motion": "stretches W–Se"}, {"frequency_cm-1": 254, "symmetry": "A1g", "relative_intensity": null, "raman_active": true, "kinetic_energy": "Se 100%", "motion": "stretches W–Se"}, {"frequency_cm-1": 287, "symmetry": "Eg", "relative_intensity": null, "raman_active": true, "kinetic_energy": "Mo 62%, Se 38%", "motion": "stretches Mo–Se"}, {"frequency_cm-1": 287, "symmetry": "Eu (⊥ c)", "relative_intensity": 100, "raman_active": false, "kinetic_energy": "Mo 62%, Se 38%", "motion": "stretches Mo–Se"}, {"frequency_cm-1": 308, "symmetry": "A2u (∥ c)", "relative_intensity": 5, "raman_active": false, "kinetic_energy": "Se 54%, W 46%", "motion": "stretches W–Se"}, {"frequency_cm-1": 309, "symmetry": "A1g", "relative_intensity": null, "raman_active": true, "kinetic_energy": "Se 55%, W 45%", "motion": "stretches W–Se"}, {"frequency_cm-1": 354, "symmetry": "A2u (∥ c)", "relative_intensity": 10, "raman_active": false, "kinetic_energy": "Mo 62%, Se 38%", "motion": "stretches Mo–Se"}, {"frequency_cm-1": 355, "symmetry": "A1g", "relative_intensity": null, "raman_active": true, "kinetic_energy": "Mo 62%, Se 38%", "motion": "stretches Mo–Se"}]}, "structure": {"cell": {"a": 3.303, "c": 26.241}, "sites": [["W", "2d", "1/3", "2/3", 0.1252], ["Mo", "2d", "1/3", "2/3", 0.6247], ["Se", "2d", "1/3", "2/3", 0.3121], ["Se", "2d", "1/3", "2/3", 0.4384], ["Se", "2d", "1/3", "2/3", 0.8113], ["Se", "2d", "1/3", "2/3", 0.9382]], "relaxed_in": "r²SCAN+rVV10", "starting_structure": "a calculated one from the Alexandria database"}, "ground_state": {"method": "r²SCAN+rVV10", "program": "dft", "energy_above_hull_meV_per_atom": 1, "magnetic_order": "none"}, "notes_on_the_results": {"notes": ["The Born charges, as means over directions and each element's atoms, are −0.92 for W, −1.32 for Mo and 0.56 for Se.", "The lowest vibration at Γ, at 16 cm⁻¹, is too near zero to tell whether the crystal would distort.", "The remaining notes are on the crystal's structure and ground state.", "At its size, the gap in r²SCAN+rVV10 is typically 20 to 40% too narrow, by our tests, and can be under half the real one."]}, "run_times": {"this_property": ["r²SCAN+rVV10 finite-difference Γ-point phonons with their ground state (12 atoms, 144 k-points): 99 s on 16 vCPUs (AMD EPYC).", "r²SCAN DFPT permittivity and Born charges with their ground state (12 atoms, 144 k-points, 144-point k-mesh for the density and further k-points of its own for the field's response): 42 s on 16 vCPUs (AMD EPYC).", "Together these used 38 vCPU-minutes."]}}